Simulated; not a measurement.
{"series": "CH2C(OH)CHCO* → CH2C(O)CHCO* + H*, on the clean faces of conductors", "what_changes": "the face", "about": "These values are gathered from the members' own records, and the series may have further members that aren't given here. A pair of members is compared in the methods that have both. The methods disagree on it if two put it in opposite orders, each by more than any stated margin, and it's otherwise too close to tell if one is within that margin. Signs are counted likewise. A percentage is null where the mean size is within the margin. Agreement between methods doesn't show that they're right.", "quantities": [{"quantity": "the reaction's energy, in eV", "methods_and_checks": ["Plane-wave PAW DFT. rev-vdW-DF2 made the structures and vibrations, from starts that learned potentials proposed, and r²SCAN+rVV10, optB88-vdW and RPBE are single points on those structures. optB88-vdW is close kin to rev-vdW-DF2, so their agreement shows little, and RPBE has no dispersion, so it binds large fragments too weakly. A star marks what is adsorbed. Each fragment is alone in its cell on a clean face, where a film that grows is crowded and rough. Energies are electronic, with no zero-point energy unless they say so. Against 9 binding energies of H, O and small molecules on Ru, Rh and Ir, derived from measurements, the mean absolute error was 0.33 eV (29% of the mean size) in rev-vdW-DF2, 0.49 (43%) in r²SCAN+rVV10, 0.33 (29%) in optB88-vdW and 0.29 (25%) in RPBE. In rev-vdW-DF2, all of them were too strong. RPBE's error is mostly that of NH₃ and two alkanes, which it binds too weakly or not at all. In rev-vdW-DF2, 7 differences between them of over 0.2 eV (0.61 on average) were 25% off, and 100% had the right sign. So rev-vdW-DF2 missed our pass mark (0.2 eV and 25%, with differences under 50% off and 85% right in sign). Trends between faces are barely tested. No measured case had a halogen, a precursor or a large ligand, or was on Mo or a compound."], "members": [{"member": "Ni(111)", "rev-vdW-DF2": -0.33, "r²SCAN+rVV10": -0.63, "optB88-vdW": -0.32, "RPBE": -0.12}, {"member": "Pt(111)", "rev-vdW-DF2": 0.18, "r²SCAN+rVV10": 0.01, "optB88-vdW": 0.19, "RPBE": 0.3}, {"member": "Rh(100)", "rev-vdW-DF2": -0.58, "r²SCAN+rVV10": -0.74, "optB88-vdW": -0.58, "RPBE": -0.43}, {"member": "Rh(111)", "rev-vdW-DF2": -0.21, "r²SCAN+rVV10": -0.29, "optB88-vdW": -0.2, "RPBE": -0.15}, {"member": "Ru(0001)", "rev-vdW-DF2": -0.54, "r²SCAN+rVV10": -0.61, "optB88-vdW": -0.54, "RPBE": -0.53}], "agreement": {"margin": 0.05, "all methods but RPBE": {"on_each_member's_sign": {"agree": 4, "disagree": 0, "too_close_to_tell": 1}, "on_each_pair's_order": {"agree": 8, "disagree": 0, "too_close_to_tell": 2}}, "all methods": {"on_each_member's_sign": {"agree": 4, "disagree": 0, "too_close_to_tell": 1}, "on_each_pair's_order": {"agree": 7, "disagree": 1, "too_close_to_tell": 2}}, "r²SCAN+rVV10 against rev-vdW-DF2": {"on_each_member's_sign": {"agree": 4, "disagree": 0, "too_close_to_tell": 1}, "on_each_pair's_order": {"agree": 8, "disagree": 0, "too_close_to_tell": 2}, "mean_difference": -0.156, "mean_absolute_difference_as_percent_of_the_mean_size": 42.4, "mean_absolute_difference_in_changes_between_members_as_percent_of_their_mean_size": 29.7}, "optB88-vdW against rev-vdW-DF2": {"on_each_member's_sign": {"agree": 5, "disagree": 0}, "on_each_pair's_order": {"agree": 9, "disagree": 0, "too_close_to_tell": 1}, "mean_difference": 0.006, "mean_absolute_difference_as_percent_of_the_mean_size": 1.6, "mean_absolute_difference_in_changes_between_members_as_percent_of_their_mean_size": 1.6}, "RPBE against rev-vdW-DF2": {"on_each_member's_sign": {"agree": 5, "disagree": 0}, "on_each_pair's_order": {"agree": 8, "disagree": 0, "too_close_to_tell": 2}, "mean_difference": 0.11, "mean_absolute_difference_as_percent_of_the_mean_size": 29.9, "mean_absolute_difference_in_changes_between_members_as_percent_of_their_mean_size": 26.5}}}, {"quantity": "the barrier, as the rise from the reactants to the highest of them, the top and the products, in eV", "methods_and_checks": ["Plane-wave PAW DFT. rev-vdW-DF2 made the structures and vibrations, from starts that learned potentials proposed, and r²SCAN+rVV10, optB88-vdW and RPBE are single points on those structures. optB88-vdW is close kin to rev-vdW-DF2, so their agreement shows little, and RPBE has no dispersion, so it binds large fragments too weakly. A star marks what is adsorbed. Each fragment is alone in its cell on a clean face, where a film that grows is crowded and rough. Energies are electronic, with no zero-point energy unless they say so. Against 15 barriers of small molecules on Ru, Rh, Ir and NiAl, derived from measurements (three are those of functionals that match molecular beams, one of them RPBE), the mean absolute error was 0.41 eV (46% of the mean size) in rev-vdW-DF2, 0.50 (55%) in r²SCAN+rVV10, 0.35 (39%) in optB88-vdW and 0.16 (18%) in RPBE. On average rev-vdW-DF2 put the 7 from the gas 0.56 eV (77%) too low, the 5 splittings on the surface 0.29 eV (31%) too low and the 3 recombinations 0.28 eV (22%) too high. In rev-vdW-DF2, 29 differences between them of over 0.2 eV (0.87 on average) were 58% off, and 86% had the right sign. So rev-vdW-DF2 missed our pass mark (0.2 eV and 25%, with differences under 50% off and 85% right in sign). RPBE met it. Trends between faces are barely tested. No measured case had a halogen, a precursor or a large ligand, or was on Mo or a silicide."], "members": [{"member": "Ni(111)", "rev-vdW-DF2": 0.69, "r²SCAN+rVV10": 0.63, "optB88-vdW": 0.69, "RPBE": 0.78}, {"member": "Pt(111)", "rev-vdW-DF2": 0.61, "r²SCAN+rVV10": 0.63, "optB88-vdW": 0.58, "RPBE": 0.63}, {"member": "Rh(100)", "rev-vdW-DF2": 0.46, "r²SCAN+rVV10": 0.5, "optB88-vdW": 0.48, "RPBE": 0.51}, {"member": "Rh(111)", "rev-vdW-DF2": 0.58, "r²SCAN+rVV10": 0.62, "optB88-vdW": 0.61, "RPBE": 0.68}, {"member": "Ru(0001)", "rev-vdW-DF2": 0.48, "r²SCAN+rVV10": 0.51, "optB88-vdW": 0.51, "RPBE": 0.5}], "agreement": {"margin": 0.05, "all methods but RPBE": {"on_each_member's_sign": {"agree": 5, "disagree": 0}, "on_each_pair's_order": {"agree": 6, "disagree": 0, "too_close_to_tell": 4}}, "all methods": {"on_each_member's_sign": {"agree": 5, "disagree": 0}, "on_each_pair's_order": {"agree": 6, "disagree": 0, "too_close_to_tell": 4}}, "r²SCAN+rVV10 against rev-vdW-DF2": {"on_each_member's_sign": {"agree": 5, "disagree": 0}, "on_each_pair's_order": {"agree": 6, "disagree": 0, "too_close_to_tell": 4}, "mean_difference": 0.014, "mean_absolute_difference_as_percent_of_the_mean_size": 6.7, "mean_absolute_difference_in_changes_between_members_as_percent_of_their_mean_size": 37.3}, "optB88-vdW against rev-vdW-DF2": {"on_each_member's_sign": {"agree": 5, "disagree": 0}, "on_each_pair's_order": {"agree": 8, "disagree": 0, "too_close_to_tell": 2}, "mean_difference": 0.01, "mean_absolute_difference_as_percent_of_the_mean_size": 3.9, "mean_absolute_difference_in_changes_between_members_as_percent_of_their_mean_size": 25.4}, "RPBE against rev-vdW-DF2": {"on_each_member's_sign": {"agree": 5, "disagree": 0}, "on_each_pair's_order": {"agree": 8, "disagree": 0, "too_close_to_tell": 2}, "mean_difference": 0.056, "mean_absolute_difference_as_percent_of_the_mean_size": 9.9, "mean_absolute_difference_in_changes_between_members_as_percent_of_their_mean_size": 39.0}}}]}